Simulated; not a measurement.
{"formula": "Mg3Si2O5(OH)4", "space_group": "P31m", "property": "Raman spectrum", "method": {"name": "harmonic modes at Γ, from force constants by displacements in r²SCAN+rVV10, and Born charges and Raman tensors by perturbation theory in r²SCAN, with Placzek's formula for a powder's areas at 532 nm and 300 K, off resonance", "program": "The DFT code, with our own scripts for the modes, their symmetries and their areas", "known_error": "In our tests on 40 insulators, half of 110 measured Raman lines were met within 1.4%, and nine in ten within 7%; the line of largest area was the one that is measured strongest in 8 of 10 crystals (whose spectra we took from memory), and no efficiency was set against a measured one."}, "notes": ["Strongest means of largest area. Widths aren't calculated, and a narrow line may stand taller.", "Only a few kinds of bond are examined in naming a mode's motion, so it may also stretch others.", "Polar modes are given at their transverse frequencies, with only the Raman area that is scattered within about 15 cm⁻¹ of those. Their longitudinal and oblique waves scatter at other frequencies, and are left out of the lines, the total and the shares.", "Stability away from Γ wasn't calculated.", "The remaining notes are on the crystal's structure and ground state.", "The gap in r²SCAN+rVV10 is typically 20 to 30% too narrow, by our tests."], "structure": {"cell": {"a": 5.302, "c": 7.216}, "sites": [["Mg", "3c", 0.3316, 0, 0], ["H", "1a", 0, 0, 0.2891], ["H", "3c", 0.6527, 0, 0.7329], ["Si", "2b", "1/3", "2/3", 0.3837], ["O", "1a", 0, 0, 0.1562], ["O", "2b", "1/3", "2/3", 0.1629], ["O", "3c", 0.5076, 0, 0.4675], ["O", "3c", 0.6656, 0, 0.8657]], "relaxed_in": "r²SCAN+rVV10", "starting_structure": "a measured one from the Crystallography Open Database"}, "values": {"lines_allowed_by_symmetry": 28, "strongest_line_cm-1": 3815, "strongest_line_percent_of_area": 48, "strongest_line_efficiency_1e-9_per_cm_per_sr": 53, "total_efficiency_1e-9_per_cm_per_sr": 110, "lines": [{"frequency_cm-1": 111, "symmetry": "A1", "area_percent_of_strongest": 1, "kinetic_energy_and_motion": "O 100%"}, {"frequency_cm-1": 131, "symmetry": "E", "area_percent_of_strongest": 4, "kinetic_energy_and_motion": "O 50%, Si 26%, Mg 23%"}, {"frequency_cm-1": 209, "symmetry": "E", "area_percent_of_strongest": "<1", "kinetic_energy_and_motion": "Mg 69%, O 22%"}, {"frequency_cm-1": 237, "symmetry": "A1", "area_percent_of_strongest": 18, "kinetic_energy_and_motion": "O 64%, Mg 17%, Si 16%"}, {"frequency_cm-1": 283, "symmetry": "E", "area_percent_of_strongest": "<1", "kinetic_energy_and_motion": "O 81%"}, {"frequency_cm-1": 307, "symmetry": "E", "area_percent_of_strongest": "<1", "kinetic_energy_and_motion": "O 95%"}, {"frequency_cm-1": 321, "symmetry": "E", "area_percent_of_strongest": "<1", "kinetic_energy_and_motion": "O 65%, Mg 27%"}, {"frequency_cm-1": 353, "symmetry": "A1", "area_percent_of_strongest": 2, "kinetic_energy_and_motion": "O 49%, Mg 46%"}, {"frequency_cm-1": 372, "symmetry": "E", "area_percent_of_strongest": 2, "kinetic_energy_and_motion": "O 83%"}, {"frequency_cm-1": 392, "symmetry": "A1", "area_percent_of_strongest": 22, "kinetic_energy_and_motion": "O 72%, Mg 23%; shifts OH groups"}, {"frequency_cm-1": 421, "symmetry": "E", "area_percent_of_strongest": 1, "kinetic_energy_and_motion": "O 59%, Mg 19%"}, {"frequency_cm-1": 434, "symmetry": "E", "area_percent_of_strongest": 1, "kinetic_energy_and_motion": "O 55%, Mg 37%"}, {"frequency_cm-1": 445, "symmetry": "E", "area_percent_of_strongest": "<1", "kinetic_energy_and_motion": "O 73%, Mg 23%; shifts OH groups"}, {"frequency_cm-1": 469, "symmetry": "E", "area_percent_of_strongest": "<1", "kinetic_energy_and_motion": "O 58%, Mg 38%"}, {"frequency_cm-1": 491, "symmetry": "A1", "area_percent_of_strongest": 2, "kinetic_energy_and_motion": "O 55%, Mg 40%; shifts OH groups"}, {"frequency_cm-1": 504, "symmetry": "E", "area_percent_of_strongest": "<1", "kinetic_energy_and_motion": "O 88%"}, {"frequency_cm-1": 542, "symmetry": "A1", "area_percent_of_strongest": "<1", "kinetic_energy_and_motion": "O 58%, Mg 34%"}, {"frequency_cm-1": 612, "symmetry": "E", "area_percent_of_strongest": "<1", "kinetic_energy_and_motion": "H 88%; turns OH groups"}, {"frequency_cm-1": 628, "symmetry": "E", "area_percent_of_strongest": 2, "kinetic_energy_and_motion": "H 90%; turns OH groups"}, {"frequency_cm-1": 690, "symmetry": "A1", "area_percent_of_strongest": 24, "kinetic_energy_and_motion": "O 56%, H 17%, Si 16%"}, {"frequency_cm-1": 712, "symmetry": "A1", "area_percent_of_strongest": 3, "kinetic_energy_and_motion": "H 74%, O 22%; turns OH groups"}, {"frequency_cm-1": 720, "symmetry": "E", "area_percent_of_strongest": 1, "kinetic_energy_and_motion": "Si 45%, H 44%"}, {"frequency_cm-1": 780, "symmetry": "E", "area_percent_of_strongest": "<1", "kinetic_energy_and_motion": "H 48%, Si 41%"}, {"frequency_cm-1": 949, "symmetry": "E", "area_percent_of_strongest": 1, "kinetic_energy_and_motion": "O 75%, Si 25%; stretches Si–O"}, {"frequency_cm-1": 1057, "symmetry": "A1", "area_percent_of_strongest": 1, "kinetic_energy_and_motion": "O 59%, Si 40%; stretches Si–O"}, {"frequency_cm-1": 3797, "symmetry": "E", "area_percent_of_strongest": 4, "kinetic_energy_and_motion": "H 94%; stretches O–H"}, {"frequency_cm-1": 3815, "symmetry": "A1", "area_percent_of_strongest": 100, "kinetic_energy_and_motion": "H 94%; stretches O–H"}, {"frequency_cm-1": 3850, "symmetry": "A1", "area_percent_of_strongest": 14, "kinetic_energy_and_motion": "H 94%; stretches O–H"}], "optical_modes_by_where_symmetry_allows_them": {"Raman and infrared": "11A1 + 17E", "neither Raman nor infrared": "6A2"}, "mean_electronic_permittivity": 2.45}, "ground_state": {"method": "r²SCAN+rVV10", "program": "dft", "energy_above_hull_meV_per_atom": 0, "magnetic_order": "none"}, "notes_on_the_results": {"notes": ["In the vibration at 3815 cm⁻¹, with the largest move of an atom taken as 0.1 Å, the first-order changes of length include 0.00 to +0.11 Å for O–H (0.96 Å long).", "For the three strongest lines, the sites with at least 15% of the kinetic energy are: H2 (94%) in the A1 line at 3815 cm⁻¹; O3 (35%), H2 (17%), Si (16%) and O2 (16%) in the A1 line at 690 cm⁻¹; O1 (50%), Mg (23%) and O4 (15%) in the A1 line at 392 cm⁻¹. An element's sites are numbered in the structure's order."]}, "run_times": {"this_property": ["r²SCAN+rVV10 finite-difference Γ-point phonons with their ground state (18 atoms, 81 k-points): 48 s on 16 vCPUs (AMD EPYC).", "r²SCAN DFPT permittivity and Born charges with their ground state (18 atoms, 81 k-points, further k-points of its own for the field's response): 11 s on 4 vCPUs (AMD EPYC 9R45).", "r²SCAN DFPT Raman tensors and χ⁽²⁾ with their ground state (18 atoms, 3×3×3 k-mesh, 75-point k-mesh for the density and further k-points of its own for the field's response): 44 s on 16 vCPUs (Intel Xeon).", "Together these used 25 vCPU-minutes."]}}